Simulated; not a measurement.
{"formula": "AgTa3O8", "space_group": "P2_1/c", "property": "band gap", "method": {"name": "HSE06, without phonons or spin–orbit coupling, but for the values that name the coupling", "program": "dft", "known_error": "In our tests on 25 oxides of early transition metals to which it gave 2 to 4 eV, HSE06 missed the measured gap, mostly an edge of absorption, by 0.4 eV on average, and was usually too wide."}, "notes": ["HSE06's band edges were sought on its k-mesh, at points where the ground state's bands lie at or near their edges, and where its own levels pointed to a narrower gap. So a place that symmetry doesn't fix is usually taken from those bands, and is only rough.", "The change that spin–orbit coupling makes to the gap is from HSE06 made self-consistent with it.", "Coordinates of k are in the reciprocal axes of the conventional cell."], "values": {"band_gap_eV": 3.78, "gap_type": "indirect", "valence_top_at": "zone-boundary point k = (0.5, 0.5, −0.5)", "conduction_bottom_at": "near k = (0.47, 0.07, −0.63)", "least_direct_gap_eV": 3.88, "least_direct_gap_at": "near k = (0.33, 0.2, −0.33)", "band_gap_with_spin_orbit_eV": 3.71, "least_direct_gap_with_spin_orbit_eV": 3.79}, "structure": {"cell": {"a": 7.689, "b": 5.195, "c": 15.689, "beta": 107.27}, "sites": [["Ag", "4e", 0.2252, 0.2387, 0.0762], ["Ta", "4e", 0.0031, 0.7325, 0.1656], ["Ta", "4e", 0.2603, 0.736, 0.4174], ["Ta", "4e", 0.4937, 0.7393, 0.1666], ["O", "4e", 0.0264, 0.5401, 0.4022], ["O", "4e", 0.0768, 0.5955, 0.7818], ["O", "4e", 0.1445, 0.0411, 0.4415], ["O", "4e", 0.2299, 0.642, 0.1571], ["O", "4e", 0.2867, 0.0896, 0.8437], ["O", "4e", 0.3697, 0.6437, 0.5355], ["O", "4e", 0.435, 0.0603, 0.2235], ["O", "4e", 0.4508, 0.5781, 0.8901]], "relaxed_in": "r²SCAN", "starting_structure": "a calculated one from the Alexandria database"}, "ground_state": {"method": "r²SCAN", "program": "dft", "energy_above_hull_meV_per_atom": 14, "band_gap_eV": 2.62, "band_gap_with_spin_orbit_eV": 2.53, "magnetic_order": "none"}, "run_times": {"this_property": ["HSE06 single point with band energies (48 atoms, 18 k-points, bands at 10 k-points): 2.3 min on 32 vCPUs (Intel Xeon).", "HSE06 single point with band energies (48 atoms, 8 k-points, bands at 3 k-points): 88 s on 16 vCPUs (Intel Xeon).", "HSE06+SOC single point with band energies (48 atoms, 8 k-points, bands at 3 k-points): 8.2 min on 32 vCPUs (Intel Xeon).", "Together these used 6.0 vCPU-hours."]}}